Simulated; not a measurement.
{"formula": "Nd3CuGeS7", "space_group": "P6_3", "property": "surface energy and band edges", "of": {"face": "(1 1 -2 0)", "termination": "Nd, with NdS at 0.36 Å beneath it as cut"}, "method": {"name": "r²SCAN on a slab, with HSE06 for the band edges that are marked so", "program": "our DFT code", "known_error": "In our tests on ten faces, ionisation energies were on average 0.4 eV off in HSE06 and 0.8 in r²SCAN, and up to 1.1 and 1.7 too low (MgO), and seven faces' affinities 0.3 and 0.4 eV off on average, and up to 0.9 and 1.2; the surface energy is untested."}, "notes": ["The band edges are the crystal's own, and leave out the face's states in the gap.", "The cut parts a slightly buckled plane of atoms, and a face that ends in the whole plane can have very different values.", "The band edges leave out the 4f levels of Nd, which may really lie in the gap and set the ionisation energy or the affinity.", "The slab is bare and stoichiometric. A learned potential (PET-OMat) chose its cut and starting positions, from which r²SCAN relaxed it, with its middle held. A reconstruction may have been missed.", "The remaining notes are on the crystal's structure and ground state.", "Nd is calculated as trivalent, with its 4f electrons held in the core, so their moment and levels are left out. Its PAW file is pslibrary's, regenerated with an added f projector that was set by agreement with VASP.", "r²SCAN puts Cu's and Ag's filled d levels too high, so such a compound's gap is typically 0.6 to 1.1 eV too narrow, and can close."], "structure": {"cell": {"a": 10.191, "c": 5.857}, "sites": [["Nd", "6c", 0.1276, 0.3567, 0], ["Cu", "2a", 0, 0, 0.4686], ["Ge", "2b", "1/3", "2/3", 0.5832], ["S", "2b", "1/3", "2/3", 0.2106], ["S", "6c", 0.0905, 0.2514, 0.4795], ["S", "6c", 0.1051, 0.5838, 0.7354]], "relaxed_in": "r²SCAN", "starting_structure": "a calculated one from the Materials Project", "slab": {"atoms": 72, "thickness_A": 15.3, "surface_cell": {"a": 5.86, "b": 17.65, "gamma": 90.0}}}, "values": {"surface_energy_J_per_m2": 0.94, "ionisation_energy_eV": 4.22, "electron_affinity_eV": 2.29, "ionisation_energy_hse06_eV": 4.67, "electron_affinity_hse06_eV": 2.08, "gap_at_face_eV": 0.95, "filled_surface_states_above_valence_top_eV": 0.44, "empty_surface_states_below_conduction_bottom_eV": 0.54, "tensile_surface_stress_averaged_over_directions_N_per_m": 0.3, "outer_atoms_move_out_from_slab_middle_A": {"Nd": -0.31}}, "ground_state": {"method": "r²SCAN", "program": "our DFT code", "energy_above_hull_meV_per_atom": 0, "magnetic_order_without_4f_moments": "none"}, "notes_on_the_results": {"notes": ["The cut breaks 15.5 Nd–S (2.84 to 3.19 Å) bonds per nm², besides 1.9 Nd–Cu (3.20 Å) contacts, for the two new faces together.", "Another cut of this face gives 0.94 J/m²."]}, "run_times": {"this_property": ["The learned potential PET-OMat, first guess at the structure, which DFT may not use (24 atoms): 10 s on 4 vCPUs (AMD EPYC).", "The learned potential PET-OMat, screening and relaxations of candidate slabs, 5 runs (at most 128 atoms): from 70 s (1 face) to 6.8 min (13 faces) on 16 vCPUs, summing to 14 min.", "Our DFT code, r²SCAN relaxation in a fixed cell, 6 runs (cell with vacuum): from 34 s (48 atoms, 6 k-points, 5 steps) to 62 s (72 atoms, 6 k-points, 5 steps) on 16 vCPUs (Intel Xeon), summing to 5.2 min.", "Our DFT code, r²SCAN single point, 23 runs: from 17 s (48 atoms, 6 k-points, cell with vacuum) to 32 min (120 atoms, 30 k-points, cell with vacuum) on 16 vCPUs, summing to 2.1 h.", "Our DFT code, r²SCAN single point, 7 runs: from 19 s (24 atoms, 20 k-points) to 1.7 min (48 atoms, 3 k-points, cell with vacuum) on 4 vCPUs (Intel Xeon), summing to 7.3 min.", "Our DFT code, r²SCAN single point with band energies, 3 runs (72 atoms, 8 k-points, bands at 18 k-points, cell with vacuum): 2.4 to 4.6 min each on 16 vCPUs (Intel Xeon), summing to 10 min.", "Our DFT code, r²SCAN single point with band energies, 2 runs (24 atoms, bands at 1 k-point): 14 s (16 k-points) and 30 s (36 k-points) on 4 vCPUs (Intel Xeon).", "Our DFT code, HSE06 single point with band energies (24 atoms, 36 k-points, bands at 3 k-points): 5.1 min on 16 vCPUs (Intel Xeon).", "Our DFT code, HSE06 single point, 3 runs (48 atoms, cell with vacuum): from 13 min (3 k-points) to 52 min (6 k-points) on 16 vCPUs (Intel Xeon), summing to 82 min.", "Together these used 66 vCPU-hours.", "These runs were for 9 cuts of its faces together."]}}